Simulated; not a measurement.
{"formula": "Ac2AsBr2", "space_group": "R-3m", "property": "relaxed structure and formation energy", "method": {"name": "r²SCAN+rVV10", "program": "dft", "known_error": "On layered crystals in our tests, it missed measured formation enthalpies by 0.08 eV per atom and volumes by 1.9% on average."}, "notes": ["The values with spin–orbit coupling rest on a further run, with no atom moved. All the others leave it out.", "The hull is built from a list of measured and predicted phases of these elements, in the same method. Most of those were relaxed by a learned potential and then loosely by DFT, which in a few left the potential's cell as it was.", "The states at the Fermi level are averaged over about 0.1 eV.", "The formation energy is relative to fcc Ac, grey As and solid Br₂.", "Our list of phases has no other structure of this formula, so none was compared.", "Actinium has no stable isotope, so this crystal is radioactive."], "structure": {"cell": {"a": 4.487, "c": 30.368}, "sites": [["Ac", "6c", 0, 0, 0.3906], ["As", "3a", 0, 0, 0], ["Br", "6c", 0, 0, 0.2145]], "relaxed_in": "r²SCAN+rVV10", "before_relaxation": {"source": "a calculated one from the Alexandria database", "space_group": "R-3m", "cell": {"a": 4.513, "c": 33.167}, "sites": [["Ac", "6c", 0, 0, 0.3857], ["As", "3a", 0, 0, 0], ["Br", "6c", 0, 0, 0.2242]]}}, "values": {"formation_energy_eV_per_atom": -2.0, "energy_above_hull_meV_per_atom": 13, "cohesive_energy_eV_per_atom": 4.74, "band_gap_eV": 0.0, "states_at_fermi_level_per_eV_per_atom": 0.31, "unenhanced_sommerfeld_coefficient_mJ_per_K2_per_mol_of_atoms": 0.73, "density_g_per_cm3": 6.48, "volume_Å3_per_atom": 35.3, "magnetic_order": "none", "formation_energy_with_spin_orbit_eV_per_atom": -1.992, "band_gap_with_spin_orbit_eV": 0.0, "states_at_fermi_level_with_spin_orbit_per_eV_per_atom": 0.31, "dimensions_of_bonding": 2, "is_polar": false, "nearest_neighbours_Å": {"Ac–As": 3.12, "Ac–Br": 3.2}, "neighbours": {"Ac": "3 As at 3.12 Å and 3 Br at 3.20 Å [AcAs₃Br₃ octahedron]", "As": "6 Ac at 3.12 Å", "Br": "3 Ac at 3.20 Å"}, "lowest_mixture_of_other_formulas": [{"formula": "AcBr3", "space_group": "P6_3/m", "share_of_atoms": 0.48, "formation_energy_eV_per_atom": -2.394, "structure_is_from": "the Materials Project"}, {"formula": "Ac6As5Br", "space_group": "C2/m", "share_of_atoms": 0.48, "formation_energy_eV_per_atom": -1.8, "structure_is_from": "Alexandria"}, {"formula": "Ac", "space_group": "P6_3/mmc", "share_of_atoms": 0.04, "formation_energy_eV_per_atom": -0.018, "lies_below_the_elements_reference": true, "structure_is_from": "the Materials Project"}], "energy_above_that_mixture_meV_per_atom": 13}, "notes_on_the_results": {"notes": ["DFT reaches this structure both by itself and after a learned potential has taken the relaxation's first steps. No distortion of lower symmetry was looked for, except any that an order of spins or orbitals brings, so the crystal may be unstable against one.", "Through its 3 As and 3 Br, Ac shares edges with 9 Ac, and corners with 3 Ac (Ac–As–Ac 180°).", "The strongest bonds, judged by their lengths, form layers, and the shortest contact between those is Br–Br at 3.89 Å.", "No lower state came from starting with parallel spins. The relaxation ended with a net 0.14 μB in its cell of 5 atoms, which counts as only a trace, so the final run had no spin."]}, "run_times": {"relaxation_and_ground_state": ["The learned potential PET-MAD, first guess at the structure, which DFT may not use (5 atoms): 12 s on 4 vCPUs (AMD EPYC).", "r²SCAN+rVV10 single point, 5 runs (5 atoms): from 19 s (242 k-points, light settings) to 62 s (242 k-points, spin-polarised, light settings) on 4 vCPUs (Intel Xeon), summing to 3.7 min.", "r²SCAN+rVV10 relaxation, 4 runs (5 atoms): from 48 s (578 k-points, 5 steps) to 1.7 min (256 k-points, spin-polarised, 12 steps) on 16 vCPUs (Intel Xeon), summing to 5.8 min.", "r²SCAN+rVV10 relaxation, 3 runs (5 atoms, 100 k-points, spin-polarised): from 3.3 min to 5.6 min (both of those: 7 steps) on 4 vCPUs (Intel Xeon), summing to 12 min.", "r²SCAN+rVV10 single point with band energies (5 atoms, 338 k-points, bands at 156 k-points): 24 s on 16 vCPUs (Intel Xeon).", "r²SCAN+rVV10 single point with density of states (5 atoms, 121 k-points, 968-point k-mesh for the density of states): 47 s on 4 vCPUs (Intel Xeon).", "r²SCAN+rVV10+SOC single point with density of states (5 atoms, 121 k-points, 968-point k-mesh for the density of states): 24 s on 16 vCPUs (AMD EPYC).", "Together these used 2.9 vCPU-hours."]}}